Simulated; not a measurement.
{"formula": "Cu2HgSiTe3S", "space_group": "Cm", "property": "second-order optical susceptibility", "method": {"name": "r²SCAN perturbation theory to third order, for the electrons at low frequency with the ions held, on the structure from r²SCAN+rVV10", "program": "The DFT code, with our own scripts for the figures over directions", "known_error": "The error of these figures isn't known, since our tests against measurement counted no such run."}, "notes": ["The response has local fields but no excitons, and keeps r²SCAN's own gap, which is about 0.2 eV on its k-mesh, though a mesh can miss the band edges.", "Copper's filled 3d levels lie too high in r²SCAN, which often makes the gap far too narrow, so the electrons' response may be several times too large.", "The values leave out spin–orbit coupling.", "The remaining notes are on the crystal's structure and ground state.", "r²SCAN+rVV10 puts Cu's and Ag's filled d levels too high, so such a compound's gap is typically 0.6 to 1.1 eV too narrow, and can close."], "caution": "Some of these results are doubtful; see the notes after them.", "values": {"powder_d_pm_per_V": null, "largest_d_with_pump_and_harmonic_polarised_alike_pm_per_V": null}, "structure": {"cell": {"a": 8.411, "b": 8.466, "c": 7.002, "beta": 125.91}, "sites": [["Cu", "4b", 0, 0.2233, 0], ["Hg", "2a", 0.5018, 0, 0.4775], ["Si", "2a", 0.0093, 0, 0.455], ["Te", "2a", 0.6353, 0, 0.1895], ["Te", "4b", 0.1296, 0.2261, 0.7465], ["S", "2a", 0.0992, 0, 0.2227]], "relaxed_in": "r²SCAN+rVV10", "starting_structure": "a calculated one from the Open Quantum Materials Database"}, "ground_state": {"method": "r²SCAN+rVV10", "program": "dft", "energy_above_hull_meV_per_atom": 45, "magnetic_order": "none"}, "notes_on_the_results": {"notes": ["This run failed a check, so its figures are only in these notes, as calculated, and aren't given as values. In r²SCAN+rVV10 the gap is only 0.22 eV, under our limit of 0.3 eV, below which a response of third order may be far off. In r²SCAN+rVV10 the least direct gap is only 0.36 eV, under our limit of 0.7 eV, below which a response of third order depends strongly on the gap, and may not be converged.", "d = χ⁽²⁾/2 in pm/V, with x along a, y along b and z normal to both: d₃₂ = +433, d₃₁ = −155, d₁₃ = −90.8, d₁₁ = −85.1, d₁₂ = +19.0, d₃₃ = +18.4, and symmetry gives the rest.", "Kurtz and Perry's root mean square over orientations, as for a powder, is 294 pm/V. With the pump and its harmonic polarised alike, d reaches 504 pm/V, at θ = 54° from z and φ = 92° from x.", "The electrons' refractive index at low frequency is 3.311 for light polarised at θ = 73° from z and φ = 180° from x; 3.430 at θ = 17° from z and φ = 0° from x; 3.730 along b (x lies along a, and z is normal to a and b). Miller's ratio, the powder's d over the cube of the mean susceptibility of 11.2, is 0.209 pm/V. The run bounds its own numerical error at 1.71 pm/V in an entry of d."]}, "run_times": {"this_property": ["r²SCAN DFPT Raman tensors and χ⁽²⁾ with their ground state (8 atoms, 4×4×4 k-mesh, 294-point k-mesh for the density and further k-points of its own for the field's response): 23 min on 16 vCPUs (AMD EPYC)."]}}